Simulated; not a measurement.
{"formula": "YFeGa4", "space_group": "P2_1/m", "property": "altermagnetism and spin splitting", "method": {"name": "r²SCAN", "program": "dft", "known_error": "Its classing of a given order agreed with a second analysis for all 137 antiferromagnets in our tests, so it is as sure as the calculated order and structure."}, "notes": ["These values belong to the calculated collinear order, which may well not be the real one, and another order would have others.", "The remaining notes are on the crystal's structure and ground state.", "r²SCAN puts the magnetic metals Cr, Fe and Co too low in energy beside many of their compounds, so one that has been made can seem unstable, most of all where that element is among its competing phases.", "r²SCAN can give a metal moments that are too large, or that the real one lacks, and can choose the wrong order."], "values": {"is_altermagnet": false, "largest_spin_moment_within_a_sphere_μB": 2.14}, "structure": {"cell": {"a": 4.173, "b": 6.355, "c": 8.025, "beta": 103.64}, "sites": [["Y", "2e", 0.4, 0.25, 0.7656], ["Fe", "2e", 0.6782, 0.25, 0.4469], ["Ga", "2a", 0, 0, 0], ["Ga", "2e", 0.5677, 0.25, 0.1451], ["Ga", "4f", 0.1531, 0.0503, 0.3664]], "relaxed_in": "r²SCAN", "starting_structure": "a guess, made by putting other elements into another crystal's structure, and relaxing or resizing it with learned potentials"}, "ground_state": {"method": "r²SCAN", "program": "dft", "energy_above_hull_meV_per_atom": 73, "magnetic_order": "antiferromagnetic"}, "notes_on_the_results": {"notes": ["In the calculated order, spins are parallel out to 3.69 Å, and opposed in all of the Fe–Fe pairs at 4.12 Å and in all at 4.17 Å. The real crystal's pattern can be another.", "It isn't an altermagnet, since a translation takes one spin's atoms to the other's, which makes the two spins' bands the same at every k-point. None of the orders that were searched is one.", "The remaining notes are on the crystal's structure and ground state.", "The crystal's relaxation began in space group Cmcm with 12 atoms in the primitive cell, and didn't keep that symmetry."]}}